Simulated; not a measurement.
{"formula": "BaInGa2Sn", "space_group": "Imm2", "property": "Mössbauer parameters", "of": {"nucleus": "119Sn"}, "method": {"name": "r²SCAN", "program": "dft", "known_error": "In our tests its isomer shifts missed 27 measured ones by 0.12 mm/s on average, and its splittings were typically a quarter off, and too large for tin(II)."}, "notes": ["The parameters are for atoms at rest. Velocities are for the γ ray of 23.87 keV. The splitting has the sign of eQVzz, for the excited level's tabulated quadrupole moment Q of −132 mb (Stone, IAEA, INDC(NDS)-0833, 2021).", "The isomer shift is against CaSnO₃ or SnO₂, from the density at the nucleus by a straight line that is fitted to the measured shifts of 27 sites. How well it ranks similar crystals hasn't been tested.", "Spin–orbit coupling is left out, which can move the gradients at and beside In and Sn. In our tests it moved some heavy elements' by next to nothing, and Bi's in Bi₂Se₃ by over half.", "Where the asymmetry is near 1, the signs and Vzz's axis say little.", "The remaining notes are on the crystal's structure and ground state.", "r²SCAN puts grey tin, the reference for Sn, about 0.1 eV per atom too far below white tin, the metal (against the real difference in Mehl et al., arXiv:2010.07168). So a metal's formation energy can be about 0.1 eV too high for each Sn atom, as our fit to measured intermetallics also finds, with a wide scatter. That changes its energy above the hull only where elemental Sn is a competing phase."], "values": {"sites": {"Sn": {"isomer_shift_mm_per_s": 1.96, "quadrupole_splitting_mm_per_s": -0.18, "Vzz_1e21_V_per_m2": 1.96, "asymmetry": 0.87, "Vzz_axis": "along b"}}}, "structure": {"cell": {"a": 4.956, "b": 4.988, "c": 10.906}, "sites": [["Ba", "2a", 0, 0, 0], ["In", "2b", 0, 0.5, 0.2566], ["Ga", "2a", 0, 0, 0.3634], ["Ga", "2b", 0, 0.5, 0.7545], ["Sn", "2a", 0, 0, 0.6135]], "relaxed_in": "r²SCAN", "starting_structure": "a calculated one from the Alexandria database"}, "ground_state": {"method": "r²SCAN", "program": "dft", "energy_above_hull_meV_per_atom": 37, "magnetic_order": "none"}, "notes_on_the_results": {"notes": ["By Löwdin's projections, Sn's valence shell holds 1.26 s and 2.71 p electrons, of which the p orbital along the axis of Vzz holds 0.90 electrons, and the two across it 0.91 each on average. These counts move charge from anions to cations, so they compare only between sites with like neighbours, and to about 0.03 electron. In our tests an imbalance of under 0.2 electron followed the gradient poorly. In a few test crystals an s electron was worth about +3.6 mm/s of shift, and a p electron −0.4."]}, "run_times": {"this_property": ["r²SCAN single point with electric field gradients (5 atoms, 3,200 k-points): 27 s on 16 vCPUs (AMD EPYC).", "r²SCAN single point with electric field gradients (5 atoms, 1,600 k-points): 38 s on 4 vCPUs (AMD EPYC).", "r²SCAN single point (5 atoms, 600 k-points): 16 s on 4 vCPUs (AMD EPYC).", "Together these used 11 vCPU-minutes."]}}